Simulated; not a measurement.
{"fragment": "AlH2(N(CH3)3)", "formula": "AlC3H11N", "face": "RhAl(110)", "about": "Part of a network of reactions for the thermal atomic layer deposition of RhAl on itself. The slab was cut from the crystal at rev-vdW-DF2's lattice (a = 2.990 Å), and is 6.4 Å thick, with its lowest 50% of atoms held and Al and Rh outermost. In rev-vdW-DF2 it had the lowest surface energy of 8 endings of 5 low-index faces that aren't polar, each in its smallest cell, at chemical potentials midway between those of the film's equilibria with its two neighbouring solids. In rev-vdW-DF2's tests of this slab with Cl, CO and an adatom, a finer k-mesh than the energies' moved an energy of adsorption by up to 0.04 eV (2.3%), a wider cell (where the site was the same) by 0.009 eV (0.5%), and more held layers by 0.06 eV (3.7%), where the percentages are of those energies' mean size.", "method": "Plane-wave PAW DFT. rev-vdW-DF2 made the structures and vibrations, from starts that learned potentials proposed, and r²SCAN+rVV10, optB88-vdW and RPBE are single points on those structures. optB88-vdW is close kin to rev-vdW-DF2, so their agreement shows little, and RPBE has no dispersion, so it binds large fragments too weakly. A star marks what is adsorbed. Each fragment is alone in its cell on a clean face, where a film that grows is crowded and rough. Energies are electronic, with no zero-point energy unless they say so. The slab is Al32Rh32, with its lowest 32 atoms held, in a cell of 1.01 nm² by 25 Å, with a dipole correction. Its k-mesh is 2×2 shifted for structures and 3×3 for energies, which are extrapolated from a Gaussian smearing of 0.2 eV. Each energy had a search for lower electronic states. rev-vdW-DF2's also tested for a magnet, and the other methods have spin only where it found one. Free molecules and solids were relaxed in rev-vdW-DF2 too, in cells and meshes of their own, and each method has one cutoff for them and the slab. Atoms count as bonded within 1.22 times the sum of their covalent radii plus 0.1 Å, and hollows of different stacking aren't told apart. Wavenumbers are with the slab held still, so by the reduced mass the stretch of a bond to one of its atoms is too low, by up to about half where that atom is much the lighter.", "search": "The learned potential PET-MAD relaxed 112 starts, which were made by docking it at random sites. It then tried 96 changes to the lowest. Another learned potential relaxed 144 more starts. DFT relaxed 5 of the proposed structures.", "known_errors": ["Against 9 binding energies of H, O and small molecules on Ru, Rh and Ir, derived from measurements, the mean absolute error was 0.33 eV (29% of the mean size) in rev-vdW-DF2, 0.49 (43%) in r²SCAN+rVV10, 0.33 (29%) in optB88-vdW and 0.29 (25%) in RPBE. In rev-vdW-DF2, all of them were too strong. RPBE's error is mostly that of NH₃ and two alkanes, which it binds too weakly or not at all. In rev-vdW-DF2, 7 differences between them of over 0.2 eV (0.61 on average) were 25% off, and 100% had the right sign. So rev-vdW-DF2 missed our pass mark (0.2 eV and 25%, with differences under 50% off and 85% right in sign). Trends between faces are barely tested. No measured case had a halogen, a precursor or a large ligand, or was on Mo or a compound.", "In all 26 whole reactions that were checked against tabulated enthalpies (of metal halides, carbonyls and RuO₄), all four methods put the way from the gaseous precursor to the film too far uphill, by a mean 1.6 to 1.9 eV a molecule (47% to 57% of the mean size). Their spread doesn't show this error, and how it's shared among the steps is unknown.", "A random 75 early fragments were searched again, about three times as hard and from another seed. In rev-vdW-DF2 that found a state over 0.1 eV lower (3% of a mean formation energy) in 6 of them, by at most 0.8 eV. The larger ones among them had had about 50 to 65 starts on PET-MAD, where later ones have 112."], "first_starts_that_became_something_else_on_PET-MAD": {"Al(N(CH3)3)* + 2 H*": 6}, "formation_energy_eV": {"reaction": "Al(solid) + 3 CH4(g) + NH3(g) → AlH2(N(CH3)3)* + 2 H2(g)", "rev-vdW-DF2": -0.1, "r²SCAN+rVV10": -0.1, "optB88-vdW": -0.21, "RPBE": 1.48, "range": "1.69 eV, 358% of their mean size (0.11 eV without RPBE)", "signs": "differ, but only by RPBE's"}, "in_rev-vdW-DF2": {"bonded": "Al to 2 Al and 2 Rh; H to 1 Rh", "bonds_to_the_slab_Å": {"Al1–Rh(s)": [2.47, 2.56], "Al1–Al(s)": [2.88, 3.12], "H16–Rh(s)": [1.66]}, "own_bonds_Å": {"Al1–N6": 2.09, "C2–N6": 1.48, "N6–C7": 1.49, "N6–C11": 1.49, "Al1–H15": 1.61, "Al1–H16": 1.96}, "bader_charge_e": 0.89, "bader_charges_e": {"Al1": 2.02, "C2": 0.27, "N6": -1.12, "C7": 0.28, "C11": 0.28}, "work_function_eV": {"clean": 5.05, "with_it": 3.53}, "d_band_centre_of_the_bonded_atoms_when_clean_eV": -1.61, "largest_move_of_a_slab_atom_Å": 0.19, "wavenumbers_cm-1": "47 50 54 119 138 170 235 252 265 288 307 316 352 414 416 496 520 684 733 804 976 982 1031 1081 1083 1212 1218 1229 1386 1388 1423 1423 1431 1438 1451 1452 1464 1676 1759 2908 2925 2929 2987 3008 3012 3017 3040 3049", "poses_and_their_eV_above_it_on_the_structures_mesh": [["Al to 2 Al and 2 Rh; H to 1 Rh", 0.0], ["Al to 2 Al and 2 Rh; H to 1 Rh (×2)", 0.3]], "structure_Å": "Al1 0.00 0.00 1.97; C2 -2.22 1.70 3.24; H3 -2.95 1.23 2.57; H4 -1.80 2.58 2.74; H5 -2.73 2.01 4.17; N6 -1.13 0.74 3.56; C7 -1.73 -0.46 4.20; H8 -2.27 -0.17 5.12; H9 -2.43 -0.94 3.50; H10 -0.93 -1.17 4.45; C11 -0.19 1.39 4.50; H12 -0.72 1.68 5.42; H13 0.24 2.28 4.03; H14 0.62 0.68 4.74; H15 1.02 -0.76 2.97; H16 0.95 1.68 1.65; Al(s) 1.72 -1.08 -0.08; Al(s) -1.84 1.43 -0.10; Rh(s) 0.80 1.44 0.01; Rh(s) -0.91 -0.99 -0.10"}, "run_times": ["a search for a fragment's poses with the learned potential PET-MAD (80 atoms): 423 s on 16 vCPUs (AMD EPYC).", "relaxations with a learned potential, and not DFT (80 atoms): 26 s on one shared H100.", "rev-vdW-DF2 relaxation of a slab, 6 runs (64 to 80 atoms): 21 to 168 s each on 16 vCPUs (AMD EPYC, Intel Xeon).", "rev-vdW-DF2 single point on a slab, with a search for lower electronic states, 3 runs (64 to 80 atoms): 12 to 684 s each on 16 vCPUs (AMD EPYC, Intel Xeon).", "r²SCAN+rVV10 single point on a slab, with a search for lower electronic states, 2 runs (64 to 80 atoms): 72 to 113 s each on 16 vCPUs (AMD EPYC).", "optB88-vdW single point on a slab, with a search for lower electronic states, 2 runs (64 to 80 atoms): 21 to 40 s each on 16 vCPUs (AMD EPYC).", "RPBE single point on a slab, with a search for lower electronic states, 2 runs (64 to 80 atoms): 18 to 60 s each on 16 vCPUs (AMD EPYC).", "rev-vdW-DF2 force constants of an adsorbate by finite differences in the DFT code, 3 runs (80 atoms): 265 to 830 s each on 16 vCPUs (AMD EPYC, Intel Xeon)."]}